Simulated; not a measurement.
{"formula": "K4Ce3BiSe8", "space_group": "R-3m", "property": "magnetic ordering temperature, exchange couplings and magnons", "method": {"name": "r²SCAN+rVV10 fit to collinear orders' energies, with a classical Monte Carlo", "program": "The DFT code and UppASD 6.0.2", "known_error": "Our tests had too few crystals with such spins to give its error."}, "notes": ["These values belong to the calculated collinear order, which may well not be the real one, and another order would have others.", "The Curie–Weiss temperature is much rougher than an ordering temperature, and can have the wrong sign where couplings compete.", "With the same couplings, quantum spins S would have mean-field and Curie–Weiss temperatures (S + 1)/S times as large as these classical ones.", "The remaining notes are on the crystal's structure and ground state.", "r²SCAN leaves the 4f electron of trivalent Ce at the Fermi level, which can make an insulator a metal. A partly filled 4f shell has several states in r²SCAN, and a calculation can end in one that is up to 0.1 eV per atom above the lowest.", "The ground state leaves out spin–orbit coupling, which may narrow or close its gap.", "r²SCAN+rVV10 can choose the wrong magnetic order, or give one to a crystal that really has none."], "caution": "Some of these results are doubtful; see the notes after them.", "structure": {"cell": {"a": 8.686, "c": 22.659}, "sites": [["K", "3a", 0, 0, 0], ["K", "9e", 0.5, 0, 0], ["Ce", "9d", 0.5, 0, 0.5], ["Bi", "3b", 0, 0, 0.5], ["Se", "6c", 0, 0, 0.2381], ["Se", "18h", 0.1677, 0.8323, 0.0952]], "relaxed_in": "r²SCAN+rVV10", "starting_structure": "a calculated one from the Alexandria database"}, "values": {"curie_temperature_K": null}, "ground_state": {"method": "r²SCAN+rVV10", "program": "dft", "energy_above_hull_meV_per_atom": 1, "magnetic_order": "ferrimagnetic", "kind_of_order_is_decided_in_this_method": false}, "notes_on_the_results": {"notes": ["Those differ slightly, which adds to the error of any difference between the runs, and can by itself fail a check.", "The fit is too poor for any of the figures below to be given as a value. Such a misfit comes from couplings of more than two spins, from orbitals that are filled differently in different orders, or from longer couplings than could be fitted.", "The couplings are from the energies of collinear orders, with the relaxed crystal held. 11 runs were made, in cells of up to 32 atoms, of which 1 is left out, for moments that changed their sizes or directions. The k-meshes have 24 to 50 points.", "They are fitted to E = −Σ J e·e over pairs of unit vectors, so a positive J favours parallel spins. There are 5 couplings, out to 8.7 Å, which take in those of longer bonds. Of the couplings, 4 are too small to tell from none, and taken as none. The fit misses the energies by 0.16 meV per spin, where those energies span 0.69 meV per spin. The spins are Ce 1.0 μB, by the orders' net moments. Spin–orbit coupling is left out, and the functional describes the f moments of Ce badly, so what follows may be far from the truth.", "The chief couplings in meV, each with the first atom's number of such neighbours: Ce–Ce −0.34 (2 at 8.69 Å).", "All of one atom's couplings add up to: Ce −0.67 meV.", "Cooled in UppASD, the model ends in a spiral or canted state, 0.65 meV per spin below this order. In that state the Ce–Ce pairs at 8.69 Å that are parallel in this order have a mean cosine of −0.92.", "In a classical Monte Carlo (UppASD) it is disordered even at a twenty-fifth of the 2.6 K of mean field, so no ordering temperature or magnons are given. Its couplings of over a twentieth of the strongest join the spins only into chains. The Curie–Weiss temperature is −2.6 K for these classical spins.", "The remaining notes are on the crystal's structure and ground state.", "The magnetic order is undecided, since the lowest states are too close to rank with confidence.", "Beside the open 4f shell of trivalent Ce, the gap in r²SCAN+rVV10 usually opens at the 4f levels, and one of this size was typically a third of HSE06's in our tests."]}, "run_times": {"this_property": ["r²SCAN+rVV10 single point, 10 runs (spin-polarised): from 67 s (16 atoms, 50 k-points) to 35 min (32 atoms, 24 k-points) on 16 vCPUs (Intel Xeon), summing to 2.1 h.", "r²SCAN+rVV10 single point (32 atoms, 24 k-points, spin-polarised): 99 s on 16 vCPUs (Intel Xeon).", "UppASD, classical Heisenberg Monte Carlo temperature scan with the model's ground state (3 spins and 3 couplings per cell, supercells of some thousands of spins): 46 s on 16 vCPUs (AMD EPYC).", "Together these used 34 vCPU-hours."]}}